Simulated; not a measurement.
{"formula": "Cu2WTe4", "space_group": "I-42m", "property": "orbital make-up of the electronic states", "method": {"name": "r²SCAN+rVV10, with Löwdin's projections of the states", "program": "our DFT code", "known_error": "In our tests on 61 crystals, our DFT code and VASP agreed within 0.05 eV on a centre and 1 point on a share nine times in ten, but another choice of orbitals often changes a share by 10 to 60% of itself, and typically moves a centre by 0.1 eV, or by 0.3 for an early metal's d and 0.7 for a metal's p."}, "notes": ["Our DFT code projects the states on free atoms' orbitals, made orthogonal by Löwdin's method, and our own script averages over energy, so counts and shares are approximate.", "A shell's centre is the mean energy of the middle 80% of its filled states, over all its element's atoms, and its marks are the means around their 10% and 90% points. Its count includes its share of the bonds, so a formally empty shell has one too.", "Energies are from the valence-band top, and states are counted down to −12 eV, or −17 for W 5d, Te 5s and Te 5p. A shell may have gaps between its marks, so its centre is a mean and needn't be a level. Weight in a distant band can pull a mark far out, and the centre too.", "The shares of the highest filled and the lowest empty state are means over any states that are degenerate with them. Those within 0.3 eV can differ, since a flatter band nearby can outweigh that state.", "The rest of the states lies in shells that aren't named, such as most elements' outer s, or in no orbital, as between the atoms. Most metals' empty p shells aren't projected on, so their neighbours' counts and shares take in part of that weight.", "These states are calculated without spin–orbit coupling, which would split Te 5p and W 5d.", "The remaining notes are on the crystal's structure and ground state.", "r²SCAN+rVV10 puts Cu's and Ag's filled d levels too high, so such a compound's gap is typically 0.6 to 1.1 eV too narrow, and can close.", "With spin–orbit coupling a gap in r²SCAN+rVV10 is usually too narrow, so it needn't be nearer the real one than the gap without."], "structure": {"cell": {"a": 5.728, "c": 11.866}, "sites": [["Cu", "4c", 0, 0.5, 0], ["W", "2a", 0, 0, 0], ["Te", "8i", 0.2509, 0.2509, 0.1326]], "relaxed_in": "r²SCAN+rVV10", "starting_structure": "a calculated one from the Alexandria database"}, "values": {"filled_shells": {"Cu 3d": {"electrons_per_atom": 9.7, "centre_eV": -2.97, "lower_mark_eV": -4.0, "upper_mark_eV": -1.8}, "W 5d": {"electrons_per_atom": 5.1, "centre_eV": -2.96, "lower_mark_eV": -6.5, "upper_mark_eV": -1.4}, "Te 5s": {"electrons_per_atom": 1.8, "centre_eV": -11.34, "lower_mark_eV": -12.1, "upper_mark_eV": -7.1}, "Te 5p": {"electrons_per_atom": 4.3, "centre_eV": -2.91, "lower_mark_eV": -5.0, "upper_mark_eV": -0.8}}, "shares_within_0.3_eV_of_the_valence_band_top_percent": {"Te 5p": 78, "Cu 3d": 17, "W 5d": 1, "the rest": 4}, "shares_within_0.3_eV_of_the_conduction_band_bottom_percent": {"W 5d": 50, "Te 5p": 35, "Cu 3d": 7, "Te 5s": 1, "the rest": 7}, "shares_of_the_highest_filled_state_percent": {"Te 5p": 78, "Cu 3d": 19, "the rest": 3}, "shares_of_the_lowest_empty_state_percent": {"W 5d": 54, "Te 5p": 27, "Cu 3d": 15, "the rest": 4}}, "ground_state": {"method": "r²SCAN+rVV10", "program": "our DFT code", "energy_above_hull_meV_per_atom": 34, "magnetic_order": "none"}, "notes_on_the_results": {"notes": ["The remaining notes are on the crystal's structure and ground state.", "An estimate puts this formula's other structure higher. It rests on a stored DFT result in our DFT code's r²SCAN+rVV10."]}, "run_times": {"this_property": ["Our DFT code, r²SCAN+rVV10 single point with density of states (7 atoms, 6×6×6 k-mesh, 11×11×11 k-mesh for the density of states): 23 s on 16 vCPUs (AMD EPYC)."]}}